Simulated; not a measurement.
{"formula": "MgAg2Ga6", "space_group": "P6/mmm", "property": "orbital make-up of the electronic states", "method": {"name": "r²SCAN, with Löwdin's projections of the states", "program": "our DFT code", "known_error": "In our tests on 61 crystals, our DFT code and VASP agreed within 0.05 eV on a centre and 1 point on a share nine times in ten, but another choice of orbitals often changes a share by 10 to 60% of itself, and typically moves a centre by 0.1 eV, or by 0.3 for an early metal's d and 0.7 for a metal's p."}, "notes": ["Our DFT code projects the states on free atoms' orbitals, made orthogonal by Löwdin's method, and our own script averages over energy, so counts and shares are approximate.", "A shell's centre is the mean energy of the middle 80% of its filled states, over all its element's atoms, and its marks are the means around their 10% and 90% points. Its count includes its share of the bonds, so a formally empty shell has one too.", "Energies are from the Fermi level, and states are counted down to −12 eV, or −17 for Ga 4s and Ga 4p. A shell may have gaps between its marks, so its centre is a mean and needn't be a level. Weight in a distant band can pull a mark far out, and the centre too.", "Densities of states are of both spins, and are converged to about 5%, except beside narrow peaks and in dips. Those at the Fermi level are averaged over about 0.1 eV, so beside a steep edge they take in its tail.", "The rest of the states lies in shells that aren't named, such as most elements' outer s, or in no orbital, as between the atoms. Most metals' empty p shells aren't projected on, so their neighbours' counts and shares take in part of that weight."], "structure": {"cell": {"a": 8.015, "c": 2.881}, "sites": [["Mg", "1a", 0, 0, 0], ["Ag", "2c", "1/3", "2/3", 0], ["Ga", "6k", 0.3348, 0, 0.5]], "relaxed_in": "r²SCAN", "starting_structure": "a calculated one from the Alexandria database"}, "values": {"filled_shells": {"Ag 4d": {"electrons_per_atom": 9.8, "centre_eV": -5.06, "lower_mark_eV": -6.2, "upper_mark_eV": -3.9}, "Ga 4s": {"electrons_per_atom": 1.3, "centre_eV": -5.88, "lower_mark_eV": -9.8, "upper_mark_eV": -1.0}, "Ga 4p": {"electrons_per_atom": 2.2, "centre_eV": -3.99, "lower_mark_eV": -8.5, "upper_mark_eV": -0.6}}, "states_at_the_fermi_level_per_eV_per_atom": 0.35, "mean_states_per_eV_per_atom_in_ranges_from_the_fermi_level": {"−1.5 to 0 eV": 0.35, "−0.3 to 0 eV": 0.37, "0 to 0.3 eV": 0.34, "0 to 1.5 eV": 0.35}, "shares_at_the_fermi_level_percent": {"Ga 4p": 64, "Ga 4s": 20, "Ag 4d": 5, "the rest": 11}, "states_at_the_fermi_level_per_eV_per_atom_of_its_element": {"Ag 4d": 0.071, "Ga 4s": 0.11, "Ga 4p": 0.33}}, "ground_state": {"method": "r²SCAN", "program": "our DFT code", "energy_above_hull_meV_per_atom": 135, "magnetic_order": "none"}, "notes_on_the_results": {"notes": ["Within 1.5 eV of the Fermi level the density of states, per eV and atom and averaged over about 0.1 eV, is highest (0.38) at +0.95 eV. Within 1.5 eV of the Fermi level it is lowest (0.29) at −1.40 eV."]}, "run_times": {"this_property": ["Our DFT code, r²SCAN single point with density of states (9 atoms, 300 k-points, 2,300-point k-mesh for the density of states): 19 s on 16 vCPUs (Intel Xeon)."]}}